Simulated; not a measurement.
{"formula": "BaPt3In4", "space_group": "R-3m", "property": "optical response and colour of a metal", "method": {"name": "r²SCAN", "program": "dft", "known_error": "In our tests on 21 metals, its reflectance near 633 nm missed the measured one by 4 percentage points in the median, but by 19 to 28 in copper, TiN and AuAl₂, and in an earlier test by 38 in VN."}, "notes": ["The spectrum is that of independent particles, without local fields or spin–orbit coupling. The free electrons' damping isn't calculated, but taken as 0.1 eV. The transitions between bands are smeared by 0.1 eV, and their lifetimes, which would smooth peaks and dips, are left out.", "A reflectance is a flat surface's at normal incidence, and the colour is that of its mirror reflection in daylight. They and ε are means over polarisations. The film is free-standing and has that mean ε, and the sunlight is AM1.5G. The sphere is far smaller than the wavelength, and a value for a range is a mean over photon energy. The dip is the lowest clear local minimum from 390 to 750 nm, and its place is only rough.", "The lowest plasmon is taken as the first energy at which ε₁ rises through zero with an ε₂ under 2, or under 5 if that zero is sharp. The strongest peak of energy loss can lie far higher. Over 8 eV ε₁ often grazes zero, so the plasmon can be many eV wide, and another zero could have counted. Its energy hasn't been tested against measurement."], "structure": {"cell": {"a": 4.558, "c": 33.604}, "sites": [["Ba", "3a", 0, 0, 0], ["Pt", "3b", 0, 0, 0.5], ["Pt", "6c", 0, 0, 0.2712], ["In", "6c", 0, 0, 0.1909], ["In", "6c", 0, 0, 0.4161]], "relaxed_in": "r²SCAN", "starting_structure": "a calculated one from the Alexandria database"}, "values": {"unscreened_plasma_energy_of_free_electrons_eV": 4.44, "least_unscreened_plasma_energy_over_polarisations_eV": 2.8, "polarisation_of_plasmon_and_onset": "across c", "lowest_plasmon_eV": 10.44, "interband_onset_eV": null, "reflectance_percent": {"450 nm": 44, "550 nm": 68, "633 nm": 69, "650 nm": 69}, "permittivity_at_633_nm": {"ε1": -13, "ε2": 19}, "dip_in_reflectance": {"wavelength_nm": 440, "reflectance_percent": 42}, "interband_ε2": {"0.5 eV": 73, "0.75 eV": 39, "1 eV": 26, "1.25 eV": 26, "1.5 eV": 31, "2 eV": 17, "3 eV": 11, "5 eV": 5.6}, "plasmonic_quality_−ε1/ε2_at_633_nm": 0.71, "colour_CIELAB": {"L*": 85, "a*": -2, "b*": 18, "C*": 18}, "sunlight_absorbed_by_an_opaque_piece_percent": 35, "daylight_through_a_10_nm_film_percent": 33, "width_of_hyperbolic_range_eV": 0.0, "absorption_of_a_small_sphere_in_water_um2_per_um3": {"400 to 700 nm": 23, "700 to 1350 nm": 4.5}, "mean_interband_ε2_from_800_to_2500_nm": 36}, "ground_state": {"method": "r²SCAN", "program": "dft", "energy_above_hull_meV_per_atom": 104, "magnetic_order": "none"}, "notes_on_the_results": {"notes": ["The free electrons' plasma energy is 4.44 eV (5.1 across c and 2.8 along c). The plasmon is given for light polarised across c, where the crystal conducts best. That polarisation's ε₁ first rises through zero at 7.71 eV, but with an ε₂ of 2.8 that is too damped to count as a plasmon. With such a loss a zero counts only if its width is under a fifth of its energy, and this one's width is 7.25 eV. The lowest zero that is sharp, or has little loss, is the plasmon at 10.44 eV. By axis, the lowest plasmons are: none under 8 eV (a zero at 7.71 eV is too damped) across c and 4.71 eV (a zero at 0.34 eV is too damped) along c.", "Up to 8 eV, the mean ε₂ of the transitions between bands has local peaks of 31 at 1.5 eV and 11 at 3.1 eV. For light polarised across c, the ε₂ of the transitions between bands is already over 1 at 0.3 eV, the lowest energy that is looked at, so no onset is given. A clear window, in which it stays under 1 just above the plasmon, is looked for only where the plasmon lies under 5 eV.", "Between 0.5 and 5 eV, a small sphere of it in water absorbs with its most prominent peak at 2.68 eV, where its cross-section for each volume is 38 μm² per μm³ and ε is −3.0 + 6.8i. By 5 eV that cross-section has risen further, to 101. The sphere's plasmon needs ε₁ near −3.5 and a small ε₂.", "From 0.81 eV to 1.58 eV, ε₁ is negative for one polarisation and positive for another, and that is the widest of several such stretches. But to count as hyperbolic it has to be larger in size than ε₂ in both, and no such range is 0.05 eV wide. Within that stretch it comes nearest at 1.18 eV, where ε is −13 + 23i across c and 15 + 28i along c.", "The remaining notes are on the crystal's structure and ground state.", "Another structure of this formula, one built by analogy with a form of BaAu₃In₄, in space group P4/mmm, lies 83 meV per atom below the crystal."]}, "run_times": {"this_property": ["r²SCAN single point with independent-particle optics (8 atoms, 392 k-points, 135 bands, k·p interpolation between the k-points): 1.9 min on 4 vCPUs (Intel Xeon)."]}}